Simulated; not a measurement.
{"material": "amorphous Si₈₀La₁₅Zr₅ oxynitride with 35% N", "nominal_atomic_percent": {"La": 5.69, "N": 21.73, "O": 40.36, "Si": 30.32, "Zr": 1.9}, "how_its_cells_were_made": "The learned potential PET-MAD-S 1.6 cooled 6 melts of about 99 atoms (starting temperature 3800 to 4200 K) at 84 to 92 K/ps, with its pressure corrected to DFT's, to 45% of their starting temperature, and then to 300 K in a few ps. VASP, in r²SCAN+rVV10 without spin, then relaxed each glass's atoms and volume at 0 K. Springs kept the hot anions from pairing. So fast a quench leaves more disorder than a real glass has, and the composition may really crystallise or unmix.", "cell": "Number 3 of 6. One cell's values scatter about the glass's.", "atoms_in_the_cell": {"La": 6, "N": 22, "O": 40, "Si": 30, "Zr": 2}, "structure": {"method": "A learned potential's quench, last relaxed in r²SCAN+rVV10 by our DFT code.", "cubic_cell_side_angstrom": 11.028, "positions_angstrom": {"La": [[3.08, 3.95, 7.28], [6.05, 4.34, 4.9], [6.96, 6.08, 8.09], [8.82, 2.11, 7.78], [6.97, 0.36, 4.14], [0.36, 6.37, 3.07]], "N": [[7.88, 3.84, 3.53], [6.09, 10.39, 9.52], [0.09, 8.57, 1.87], [3.38, 10.33, 9.45], [5.89, 2.85, 0.15], [3.31, 2.33, 1.73], [4.41, 8.44, 5.34], [6.16, 8.28, 7.53], [8.99, 1.5, 4.47], [7.4, 3.48, 9.25], [1.51, 0.03, 1.84], [1.97, 7.82, 5.73], [9.31, 8.1, 6.64], [9.44, 7.65, 3.89], [4.62, 4.5, 3.06], [10.72, 10.21, 3.91], [4.94, 1.75, 8.76], [8.12, 10.35, 8.14], [9.05, 3.86, 6.06], [0.83, 1.22, 4.57], [6.97, 6.66, 5.53], [8.82, 3.08, 0.89]], "O": [[3.15, 6.81, 3.57], [2.39, 8.67, 0.44], [5.05, 4.5, 8.63], [0.21, 6.57, 8.97], [2.24, 3.54, 4.04], [0.08, 5.91, 6.21], [10.65, 3.62, 3.96], [8.86, 5.93, 9.92], [7.22, 9.09, 5.08], [0.86, 1.4, 8.12], [3.98, 5.7, 5.89], [4.73, 6.77, 1.42], [9.81, 5.2, 2.06], [1.99, 1.52, 10.5], [6.61, 6.85, 10.46], [10.85, 9.47, 8.04], [10.93, 4.67, 10.87], [2.52, 5.06, 1.87], [1.78, 3.72, 9.06], [2.43, 10.33, 6.77], [5.82, 1.45, 2.58], [0.59, 10.18, 10.47], [4.3, 2.33, 6.13], [8.45, 9.74, 2.46], [4.64, 0.56, 0.36], [4.41, 7.89, 10.12], [6.78, 2.12, 6.51], [10.58, 2.34, 10.06], [8.06, 1.19, 10.22], [10.18, 4.35, 8.25], [2.54, 10.08, 4.16], [2.07, 8.31, 8.73], [6.26, 8.83, 1.07], [0.62, 2.62, 1.41], [7.36, 5.22, 1.2], [8.44, 9.76, 10.86], [5.61, 10.91, 6.83], [9.81, 11.0, 6.35], [8.55, 7.54, 1.03], [0.76, 3.44, 6.22]], "Si": [[9.43, 9.66, 7.26], [7.89, 9.0, 1.13], [9.1, 3.2, 4.48], [10.5, 4.49, 6.62], [6.02, 8.12, 5.84], [10.4, 5.38, 9.53], [7.97, 6.31, 0.21], [8.46, 4.34, 2.05], [3.04, 8.75, 9.96], [5.43, 7.65, 0.28], [9.95, 9.01, 3.02], [1.08, 2.34, 9.41], [4.96, 1.86, 1.27], [1.27, 10.88, 3.54], [4.68, 0.28, 9.8], [1.05, 9.58, 0.87], [5.35, 1.52, 7.06], [1.87, 1.54, 1.12], [7.6, 2.7, 10.78], [2.85, 9.34, 5.6], [5.69, 3.21, 9.44], [7.72, 10.7, 9.79], [10.47, 3.2, 0.43], [3.39, 7.04, 5.19], [3.16, 3.71, 2.68], [0.9, 2.88, 4.65], [10.28, 0.5, 4.86], [3.87, 5.89, 2.43], [8.4, 7.74, 5.21], [6.38, 9.87, 7.91]], "Zr": [[0.52, 7.63, 7.3], [1.51, 10.57, 8.63]]}}, "density": {"method": "The volume that VASP's r²SCAN+rVV10 gave after the learned potential's quench.", "known_error": "It was 4% from the measured density (root mean square) in 45 oxide glasses and dense films.", "g_per_cm3": 3.47}, "thermal_conductivity": {"method": "Calculated by the harmonic theory of Allen and Feldman, in r²SCAN+rVV10 without spin, by our plane-wave PAW DFT code. That relaxed the cell's atoms again at its volume, to 0.003 eV/Å, and found its force constants by perturbation theory, at 500 eV and Γ. They were interpolated to 4×4×4 wavevectors, with the long-ranged forces of the Born charges. A mode's diffusivity sums its couplings to the others by the heat flux, and we gave that sum's delta function a Gaussian's standard deviation of 1.5 meV, which is four spacings of the lower half of the modes. The modes have Bose–Einstein statistics, and the structure is frozen at every temperature. Anharmonicity, the long free paths of sound waves, any electrons' heat and a film's interfaces are left out.", "known_error": "It usually reads low, and it failed its check on films. For about 55 bulk oxide glasses at room temperature, it gave a median 0.8 of the measured value, and 0.65 to 1.1 for eight in ten. About a quarter of those were measured as diffusivities, which we multiplied by our own heat capacities. For 19 oxide and nitride films the median was 0.8 too, but that range was 0.5 to 1.6, and it predicted the changes between one laboratory's films no better than assuming none. In–Zn and In–Ga–Zn oxides read 0.45 to 0.75, and no oxide of Hf or Zr could be checked. Other temperatures are nearly unchecked, and the cold values can be much lower still, as Si₃N₄'s was at 100 K.", "at_300_k_w_per_m_k": 0.773, "along_x_y_and_z_at_300_k_w_per_m_k": [0.766, 0.765, 0.789], "by_temperature_w_per_m_k": {"100 K": 0.369, "150 K": 0.521, "200 K": 0.63, "250 K": 0.711, "300 K": 0.773, "400 K": 0.86, "500 K": 0.915, "600 K": 0.95}}, "dielectric_response": {"method": "Perturbation theory in r²SCAN+rVV10 by our DFT code, on a shifted 2×2×2 mesh, with the ions' part from the harmonic modes at Γ. One soft mode can dominate that part in a cell.", "known_error": "These weren't themselves checked against measurements. In 356 oxide cells both constants were a median 2% above those of a method in VASP, whose static constant erred by about 25% against measured oxides. That one was 1.6 to 1.8 times too high for five of nine films with much La or Zr, and only 0.4 to 0.6 of the four highest measured constants, those of Nb₂O₅, SrTa₂O₆, LaLuO₃ and a bismuth borate.", "electronic_dielectric_constant": 3.28, "static_dielectric_constant": 10.2, "mean_born_charges_e": {"La": 3.95, "N": -2.32, "O": -1.96, "Si": 3.22, "Zr": 4.6}}, "run_times": ["r²SCAN+rVV10 relaxation, perturbation theory with a field and Allen–Feldman sums in our DFT code (100 atoms): 400 s on 16 vCPUs (AMD EPYC)."]}